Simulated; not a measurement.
{"series": "A vacancy of Ru, in a stack of amorphous HfO₂ between Ru(0001) electrodes, by its depth", "what_changes": "its depth", "about": "These values are gathered from the members' own records, and the series may have further members that aren't given here. A pair of members is compared in the methods that have both. The methods disagree on it if two put it in opposite orders, each by more than any stated margin, and it's otherwise too close to tell if one is within that margin. Signs are counted likewise. A percentage is null where the mean size is within the margin. Agreement between methods doesn't show that they're right.", "quantities": [{"quantity": "the formation energy at the electrode's Fermi level, with atoms from their elements, in eV", "methods_and_checks": ["Plane-wave PAW DFT, with waves that fade out about a cutoff of 510 eV and end at 561, a shifted 2×2×1 k-mesh and 0.2 eV of Gaussian smearing, extrapolated to none. The meta-GGA r²SCAN relaxed all the atoms, and so did the screened hybrid HSE06 for a defect that was put over 3.5 Å into the oxide. The other values, with the meta-GGA LAK's and the GGA PBEsol's, are single points on r²SCAN's structures. Each functional's last run had a search for lower electronic states, and a free spin unless a note says otherwise. A hybrid gives the oxide the widest gap of these, and is the least suited to the metal. Against 10 measured barriers for electrons, in stacks with stoichiometric interfaces, HSE06 was 1.34 eV off on average (42% of their size), mostly too low. That failed our check, as it did no better between like cases than predicting no change. Against 8 measured barriers for electrons, in stacks with oxidised interfaces, HSE06 was 0.80 eV off on average (25% of their size), mostly too low. That failed our check, as it did no better between like cases than predicting no change. A defect's shift of the barrier had the measured sign in 9 of 9 cases in HSE06, as a median over sites, though 7 of those medians were under 0.1 eV. No formation energy or size of a shift was checked. The members also differ in their sites' own bonding. The cell is neutral, so any charge on the defect comes from the electrodes, whose Fermi level sets it. Every value is for this cell's 10.5 × 10¹³ defects per cm², with no correction to a lone defect. Inside the oxide that density favours smaller charges, lowers a positive defect's levels and raises a negative one's. No value has vibrations or temperature. "], "members": [{"member": "4.2 Å inside the electrode from interface 1, where Ru38 had twelve Ru", "note": "With a free spin HSE06 makes a false magnet of this electrode (0.26 μB on its average atom), so its values here have no spin. In LAK the spins of far atoms differ from the clean stack's, which adds noise to that energy.", "HSE06": 2.98, "LAK": 2.18, "r²SCAN": 2.68, "PBEsol": 3.03}, {"member": "in the electrode's outer plane at interface 1, where Ru66 had nine Ru and one Hf", "note": "With a free spin HSE06 makes a false magnet of this electrode (0.26 μB on its average atom), so its values here have no spin.", "HSE06": 1.8, "LAK": 1.25, "r²SCAN": 1.68, "PBEsol": 1.87}], "agreement": {"margin": 0.05, "all methods": {"on_each_member's_sign": {"agree": 2, "disagree": 0}, "on_each_pair's_order": {"agree": 1, "disagree": 0}}, "LAK against HSE06": {"on_each_member's_sign": {"agree": 2, "disagree": 0}, "on_each_pair's_order": {"agree": 1, "disagree": 0}, "mean_difference": -0.675, "mean_absolute_difference_as_percent_of_the_mean_size": 28.2, "mean_absolute_difference_in_changes_between_members_as_percent_of_their_mean_size": 21.2}, "r²SCAN against HSE06": {"on_each_member's_sign": {"agree": 2, "disagree": 0}, "on_each_pair's_order": {"agree": 1, "disagree": 0}, "mean_difference": -0.21, "mean_absolute_difference_as_percent_of_the_mean_size": 8.8, "mean_absolute_difference_in_changes_between_members_as_percent_of_their_mean_size": 15.3}, "PBEsol against HSE06": {"on_each_member's_sign": {"agree": 2, "disagree": 0}, "on_each_pair's_order": {"agree": 1, "disagree": 0}, "mean_difference": 0.06, "mean_absolute_difference_as_percent_of_the_mean_size": 2.5, "mean_absolute_difference_in_changes_between_members_as_percent_of_their_mean_size": 1.7}}}, {"quantity": "the shift of the electron barrier at the nearer interface, in eV", "methods_and_checks": ["Plane-wave PAW DFT, with waves that fade out about a cutoff of 510 eV and end at 561, a shifted 2×2×1 k-mesh and 0.2 eV of Gaussian smearing, extrapolated to none. The meta-GGA r²SCAN relaxed all the atoms, and so did the screened hybrid HSE06 for a defect that was put over 3.5 Å into the oxide. The other values, with the meta-GGA LAK's and the GGA PBEsol's, are single points on r²SCAN's structures. Each functional's last run had a search for lower electronic states, and a free spin unless a note says otherwise. A hybrid gives the oxide the widest gap of these, and is the least suited to the metal. Against 10 measured barriers for electrons, in stacks with stoichiometric interfaces, HSE06 was 1.34 eV off on average (42% of their size), mostly too low. That failed our check, as it did no better between like cases than predicting no change. Against 8 measured barriers for electrons, in stacks with oxidised interfaces, HSE06 was 0.80 eV off on average (25% of their size), mostly too low. That failed our check, as it did no better between like cases than predicting no change. A defect's shift of the barrier had the measured sign in 9 of 9 cases in HSE06, as a median over sites, though 7 of those medians were under 0.1 eV. No formation energy or size of a shift was checked. The members also differ in their sites' own bonding. The cell is neutral, so any charge on the defect comes from the electrodes, whose Fermi level sets it. Every value is for this cell's 10.5 × 10¹³ defects per cm², with no correction to a lone defect. Inside the oxide that density favours smaller charges, lowers a positive defect's levels and raises a negative one's. No value has vibrations or temperature. "], "members": [{"member": "4.2 Å inside the electrode from interface 1, where Ru38 had twelve Ru", "note": "With a free spin HSE06 makes a false magnet of this electrode (0.26 μB on its average atom), so its values here have no spin. In LAK the spins of far atoms differ from the clean stack's, which adds noise to that energy.", "HSE06": -0.05, "LAK": -0.03, "r²SCAN": -0.03, "PBEsol": -0.03}, {"member": "in the electrode's outer plane at interface 1, where Ru66 had nine Ru and one Hf", "note": "With a free spin HSE06 makes a false magnet of this electrode (0.26 μB on its average atom), so its values here have no spin.", "HSE06": -0.11, "LAK": -0.1, "r²SCAN": -0.1, "PBEsol": -0.09}], "agreement": {"margin": 0.02, "all methods": {"on_each_member's_sign": {"agree": 2, "disagree": 0}, "on_each_pair's_order": {"agree": 1, "disagree": 0}}, "LAK against HSE06": {"on_each_member's_sign": {"agree": 2, "disagree": 0}, "on_each_pair's_order": {"agree": 1, "disagree": 0}, "mean_difference": 0.015, "mean_absolute_difference_as_percent_of_the_mean_size": 18.8, "mean_absolute_difference_in_changes_between_members_as_percent_of_their_mean_size": 16.7}, "r²SCAN against HSE06": {"on_each_member's_sign": {"agree": 2, "disagree": 0}, "on_each_pair's_order": {"agree": 1, "disagree": 0}, "mean_difference": 0.015, "mean_absolute_difference_as_percent_of_the_mean_size": 18.8, "mean_absolute_difference_in_changes_between_members_as_percent_of_their_mean_size": 16.7}, "PBEsol against HSE06": {"on_each_member's_sign": {"agree": 2, "disagree": 0}, "on_each_pair's_order": {"agree": 1, "disagree": 0}, "mean_difference": 0.02, "mean_absolute_difference_as_percent_of_the_mean_size": 25.0, "mean_absolute_difference_in_changes_between_members_as_percent_of_their_mean_size": 0.0}}}]}